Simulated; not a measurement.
{"formula": "K2CeUS4", "space_group": "P2/m", "property": "electric field gradients and quadrupole couplings", "method": {"name": "r²SCAN+rVV10", "program": "dft", "known_error": "In our tests on 74 crystals, none a known magnet or with a U, 83 quadrupole couplings lay typically 10% from the measured ones, but small ones can be far off, and in four salts with nearly degenerate d orbitals Fe's Mössbauer splittings were mostly 1.6 to 3 times too large."}, "notes": ["The gradients are for atoms at rest. Vzz is the tensor's principal value of largest size. A coupling is the size of eQVzz/h, for the isotope's tabulated quadrupole moment Q (Stone, IAEA, INDC(NDS)-0833, 2021). A site's number counts its element's sites in the structure's order.", "Spin–orbit coupling is left out, which can move the gradients at and beside Ce and U. In our tests it moved some heavy elements' by next to nothing, and Bi's in Bi₂Se₃ by over half.", "The gradients are those of the magnetic state, whose order, uneven filling of the orbitals or slight distortion can give a site a gradient or an asymmetry that the structure's symmetry forbids. Where it makes a site's atoms differ, the largest is given. An NQR line leaves out the hyperfine field of that order, which would split it.", "The remaining notes are on the crystal's structure and ground state.", "r²SCAN leaves the 4f electron of trivalent Ce at the Fermi level, which can make an insulator a metal. A partly filled 4f shell has several states in r²SCAN, and a calculation can end in one that is up to 0.1 eV per atom above the lowest.", "A partly filled 5f shell has several states in r²SCAN, and a calculation can end in one that is up to 0.1 eV per atom above the lowest, with another gap and another ranking of the magnetic orders.", "The ground state's moments on uranium are the spins alone, without the orbital moments that spin–orbit coupling brings. The real moments on uranium, and their order, may be quite different, or they may vanish.", "r²SCAN puts the filled 5f levels of uranium too high and the empty ones too low, which can close a gap, and then makes its magnetic order unreliable.", "r²SCAN+rVV10 can give a metal moments that are too large, or that the real one lacks, and can choose the wrong order."], "caution": "The crystal's structure or ground state is in some doubt; see the notes after the results.", "values": {"sites": {"K1": {"Vzz_1e21_V_per_m2": -1.31, "asymmetry": 0.02, "Vzz_axis": "at 48° to its shortest bond (to S)", "isotope": "39K", "quadrupole_coupling_size_MHz": 1.92, "highest_NQR_line_MHz": 0.958}, "K2": {"Vzz_1e21_V_per_m2": -1.42, "asymmetry": 0.07, "Vzz_axis": "at 48° to its shortest bond (to S)", "isotope": "39K", "quadrupole_coupling_size_MHz": 2.07, "highest_NQR_line_MHz": 1.04}, "Ce": {"Vzz_1e21_V_per_m2": null}, "U": {"Vzz_1e21_V_per_m2": null}, "S1": {"Vzz_1e21_V_per_m2": null}, "S2": {"Vzz_1e21_V_per_m2": null}}}, "structure": {"cell": {"a": 7.239, "b": 4.174, "c": 7.665, "beta": 108.29}, "sites": [["K", "1a", 0, 0, 0], ["K", "1e", 0.5, 0.5, 0], ["Ce", "1f", 0, 0.5, 0.5], ["U", "1g", 0.5, 0, 0.5], ["S", "2m", 0.2414, 0, 0.7106], ["S", "2n", 0.2675, 0.5, 0.2908]], "relaxed_in": "r²SCAN+rVV10", "starting_structure": "a calculated one from the Alexandria database"}, "ground_state": {"method": "r²SCAN+rVV10", "program": "dft", "energy_above_hull_meV_per_atom": 0, "magnetic_order": "ferromagnetic", "kind_of_order_is_decided_in_this_method": false}, "notes_on_the_results": {"notes": ["In 10²¹ V/m², Vzz comes out as +4.48 (asymmetry 0.20) at Ce and +12.5 (asymmetry 0.16) at U. That isn't given as a value, since the f shell may be partly filled, and this calculation can't be relied on for which of its orbitals are filled.", "In 10²¹ V/m², Vzz comes out as +0.59 (asymmetry 0.63) at S1 and −0.23 (asymmetry 0.52) at S2. That isn't given as a value, since it changes much with the k-points.", "The remaining notes are on the crystal's structure and ground state.", "The magnetic order is undecided, since an order that lay near or below parallel spins in rougher runs has no final run on this structure.", "The ground state's bands, in r²SCAN+rVV10, touch or overlap only slightly, and that functional can close a real gap.", "Spin–orbit coupling takes the ground state's density of states at the Fermi level from 0.03 to 0.08 per eV per atom."]}, "run_times": {"this_property": ["r²SCAN+rVV10 single point with electric field gradients, with its SCF unconverged, 4 runs (16 atoms, 448 k-points, spin-polarised): 13 to 59 min each on 16 vCPUs (Intel Xeon), summing to 2.2 h.", "r²SCAN+rVV10 single point with electric field gradients, 3 runs (16 atoms, spin-polarised): from 16 min (210 k-points) to 71 min (448 k-points) on 32 vCPUs (Intel Xeon), summing to 2.4 h.", "Together these used 112 vCPU-hours."]}}